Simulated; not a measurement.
{"formula": "BaTh2NpN5", "space_group": "Immm", "property": "orbital make-up of the electronic states", "method": {"name": "r²SCAN, with Löwdin's projections of the states", "program": "our DFT code", "known_error": "In our tests on 61 crystals, our DFT code and VASP agreed within 0.05 eV on a centre and 1 point on a share nine times in ten, but another choice of orbitals often changes a share by 10 to 60% of itself, and typically moves a centre by 0.1 eV, or by 0.3 for an early metal's d and 0.7 for a metal's p."}, "notes": ["Our DFT code projects the states on free atoms' orbitals, made orthogonal by Löwdin's method, and our own script averages over energy, so counts and shares are approximate.", "A shell's centre is the mean energy of the middle 80% of its filled states, over all its element's atoms, and its marks are the means around their 10% and 90% points. Its count includes its share of the bonds, so a formally empty shell has one too.", "What a shell has below the lowest energy that is counted, as in the 2s bands of N, O and F, is left out, so its count can be short.", "Energies are from the valence-band top, and states are counted down to −12 eV, or −17 for Ba 5p. A shell may have gaps between its marks, so its centre is a mean and needn't be a level. Weight in a distant band can pull a mark far out, and the centre too.", "In reality the 5f states of Np are much changed by spin–orbit coupling and by correlation, which are left out, so their figures are only a rough guide.", "The shares of the highest filled and the lowest empty state are means over any states that are degenerate with them. Those within 0.3 eV can differ, since a flatter band nearby can outweigh that state.", "In reality the 5f states of Th and Np are much changed by spin–orbit coupling and by correlation, which are left out, so their figures are only a rough guide.", "The rest of the states lies in shells that aren't named, such as most elements' outer s, or in no orbital, as between the atoms. Most metals' empty p shells aren't projected on, so their neighbours' counts and shares take in part of that weight.", "The empty d shell of Ba is projected on for the shares, and not for the counts.", "The d shells of Ba, Th and Np are wide enough to take in part of the neighbours' states, so their weight in the filled states can be too high.", "The f shell of Th is empty in the free atom, so its count is mixed in from other states, and its weight in the filled states depends much on the projection.", "r²SCAN puts the empty f levels of Th too low, so their share of the lowest empty states can be too high.", "The remaining notes are on the crystal's structure and ground state.", "A partly filled 5f shell has several states in r²SCAN, and a calculation can end in one that is up to 0.1 eV per atom above the lowest, with another gap and another ranking of the magnetic orders.", "The ground state's moments on neptunium are the spins alone, without the orbital moments that spin–orbit coupling brings. The real moments on neptunium, and their order, may be quite different, or they may vanish.", "r²SCAN puts the filled 5f levels of neptunium too high and the empty ones too low, so the real gap may be much wider than r²SCAN's.", "With spin–orbit coupling a gap in r²SCAN is usually too narrow, so it needn't be nearer the real one than the gap without.", "r²SCAN can choose the wrong magnetic order, or give one to a crystal that really has none."], "structure": {"cell": {"a": 4.121, "b": 6.256, "c": 12.275}, "sites": [["Ba", "2a", 0, 0, 0], ["Th", "4j", 0.5, 0, 0.2804], ["Np", "2c", 0.5, 0.5, 0], ["N", "2d", 0.5, 0, 0.5], ["N", "8l", 0, 0.229, 0.3516]], "relaxed_in": "r²SCAN", "starting_structure": "a calculated one from the Alexandria database"}, "values": {"filled_shells": {"Ba 5p": {"electrons_per_atom": 5.9, "centre_eV": -14.1, "lower_mark_eV": -14.4, "upper_mark_eV": -13.3}, "Th 6d": {"electrons_per_atom": 1.7, "centre_eV": -3.26, "lower_mark_eV": -4.6, "upper_mark_eV": -1.6}, "Th 5f": {"electrons_per_atom": 0.6, "centre_eV": -2.45, "lower_mark_eV": -3.9, "upper_mark_eV": -1.2}, "Np 6d": {"electrons_per_atom": 1.7, "centre_eV": -4.11, "lower_mark_eV": -5.3, "upper_mark_eV": -2.6}, "Np 5f": {"electrons_per_atom": 3.8, "centre_eV": -2.02, "lower_mark_eV": -4.0, "upper_mark_eV": -0.4}, "N 2p": {"electrons_per_atom": 3.9, "centre_eV": -2.98, "lower_mark_eV": -4.7, "upper_mark_eV": -1.7}}, "shares_within_0.3_eV_of_the_valence_band_top_percent": {"Np 5f": 54, "N 2p": 17, "Th 6d": 15, "Th 5f": 6, "Ba 5d": 3, "Np 6d": 1, "the rest": 4}, "shares_within_0.3_eV_of_the_conduction_band_bottom_percent": {"Np 5f": 29, "Th 6d": 27, "Ba 5d": 24, "Np 6d": 6, "N 2p": 5, "Th 5f": 5, "the rest": 4}, "shares_of_the_highest_filled_state_percent": {"Np 5f": 62, "N 2p": 21, "Th 5f": 8, "Th 6d": 5, "Ba 5d": 1, "the rest": 3}, "shares_of_the_lowest_empty_state_percent": {"Th 6d": 34, "Np 5f": 27, "Ba 5d": 23, "Np 6d": 6, "N 2p": 4, "Th 5f": 2, "the rest": 4}}, "ground_state": {"method": "r²SCAN", "program": "our DFT code", "energy_above_hull_meV_per_atom": 22, "magnetic_order": "antiferromagnetic"}, "notes_on_the_results": {"notes": ["The highest energy at which Ba 5p holds most of the states is −13.81 eV, with no empty range between that and the next filled states.", "These states are calculated without spin–orbit coupling, which would split Ba 5p, Th 5f and Th 6d, and could mix or swap the make-up of the band edges."]}, "run_times": {"this_property": ["Our DFT code, r²SCAN single point with density of states, 2 runs (18 atoms, 5×5×5 k-mesh, 648-point k-mesh for the density of states, spin-polarised): 57 s to 1.8 min each on 16 vCPUs.", "Of these, the runs added for the analysis of the shells (methods run: r²SCAN) used 15 vCPU-minutes.", "Of these, the runs added for the analysis of the band edges (methods run: r²SCAN) used 29 vCPU-minutes.", "A calculation may also rest on runs that weren't added for it."]}}